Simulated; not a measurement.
{"reaction": "WOI4 → WOI3 + I", "what": "Loss of I from tetraiodooxotungsten as a radical, in the gas", "about": "Each species is calculated as one uncharged molecule in vacuum, in its lowest form found, whatever its form in a real solid, liquid or vapour. Molecules are chosen to fill series, and some have never been made.", "series": ["Loss of X from W(O)X4 as a radical, in the gas"], "method": {"program": "The DFT code, in Gaussian basis sets, with all electrons and scalar relativity (X2C).", "structures": "Shapes, conformers and spins were searched with the learned potential OrbMol-v2. The lowest few of each spin were then relaxed in PBE0-D3(BJ), which also gave the harmonic vibrations. That used x2c-TZVPPall on C and H, and the energies' basis on other atoms.", "energies": "Single points on those structures, each with a search for lower electronic states, in x2c-TZVPPall (quadruple zeta from K on) with added diffuse functions, and with no counterpoise correction. Open shells are unrestricted, and so is a singlet where that lowers it. Each species has the spin that is lowest in ωB97M-V, which is the main method. ωB97M(2) is a double hybrid. Its second-order term can fail badly for a partly filled d shell, above all in the first row.", "CCSD(T)": "On restricted Hartree–Fock orbitals, in x2c-TZVPPall, plus MP2's change on going to x2c-QZVPPall with added diffuse functions. Hf to Hg instead have cc-pwCVTZ-PP and cc-pwCVQZ-PP, with core potentials. The valence is correlated, with any shells just under it, and the rest is frozen. It isn't extrapolated to a complete basis.", "thermal_terms": "An ideal gas at 1 bar, of rigid rotors with PBE0-D3(BJ)'s unscaled harmonic vibrations. The entropy of modes under about 100 cm⁻¹ is damped by Grimme's formula. Only one conformer counts, so entropies and free energies of floppy molecules are rough. All the methods share these terms, and the spin–orbit shift.", "charges_and_bond_orders": "Intrinsic charges and spin populations come from the DFT code's own form of intrinsic atomic orbitals, and bond orders are Wiberg–Mayer indices in similar orbitals.", "spin_orbit_coupling": "Its shift is that of self-consistent two-component PBE0, in a triple-zeta basis with spin–orbit core potentials on heavy atoms. A light degenerate radical has its first-order lowering instead, and a free F, Cl or Br atom has its hydride's shift plus that lowering (an atom's from the DFT code's built-in PBE atom)."}, "check_against_measurements": "On 30 measured transition metals' bond enthalpies (nearly all to F, Cl or methyl, and none of them to Zr or Hf), ωB97M-V is off by a mean of 18 kJ/mol (4.8%), and passes the marks that were set beforehand. Its changes between like molecules are 23% off, and 47 of the 49 clear ones have the right sign. The other methods' mean errors are PBE0-D3(BJ) 3.7%, r²SCAN-D4 6.2%, ωB97M(2) 5.3%, CCSD(T) 3.8% on 25. CCSD(T)'s leaves out 1 case with a free Cu atom or opposed spins, withheld by a rule made after this check showed that such values can be far off.", "check_of_the_search": "Of 139 random reactions that were searched again, with 2.5 times the effort and other random starts, 0 of 263 species and 2 of 32 saddles came out over 4 kJ/mol lower. The largest fall in a barrier was 41 kJ/mol (13%). The reaction enthalpies moved by a mean of 0.1 kJ/mol (0.04%). That leaves out 1 whose repeat hadn't ended.", "doubts": ["Some of these results are doubtful; see the notes after them."], "products_less_reactants": {"enthalpy_at_298_K_kJ_per_mol": {"ωB97M-V": 86.4, "PBE0-D3(BJ)": 123.7, "r²SCAN-D4": 129.7, "ωB97M(2)": 123.0, "CCSD(T)": 115.1}, "agreement": "The 5 values agree on its sign. They span 43 kJ/mol, or 50% of ωB97M-V's.", "its_parts_kJ_per_mol": {"ωB97M-V electronic energy": 116.1, "spin–orbit shift": -28.1, "PBE0-D3(BJ) zero-point energy": -2.5, "heating to 298 K": 0.9}, "PBE0-D3(BJ)_entropy_at_298_K_J_per_mol_K": 156, "ωB97M-V_Gibbs_energy_at_1_bar_kJ_per_mol": {"298 K": 40, "500 K": 8, "700 K": -24}, "D3(BJ)_dispersion's_part_of_PBE0's_value_kJ_per_mol": 15.3}, "the_broken_bond_in_PBE0-D3(BJ)": {"ligand": "I", "distances_Å": {"W–I": 2.667}, "bond_order": 0.93, "relaxed_force_constant_N_per_m": 128, "ligand's_intrinsic_charge_e": -0.19, "ligand's_Bader_charge_e": -0.32, "electronic_energy_to_part_the_unrelaxed_fragments_kJ_per_mol": 235, "their_relaxation_afterwards_kJ_per_mol": {"the rest": -81, "the ligand": 0}}, "ceilings_on_the_rate": {"method": "A rough ceiling, as no path was searched: the equilibrium constant, times the rate at which the two products would rejoin if every collision of hard spheres 5 Å across did so, and at most kT/h. A barrier to rejoining, a change of spin or the need to line up makes the real rate lower, perhaps by powers of ten. It's the forward rate alone, in the high-pressure limit, so a small molecule at a reactor's pressure can be far slower, and a surface far faster. The rates aren't checked against measurements, and an error of 10 kJ/mol changes one 8-fold at 300 °C. The methods share their entropies, whose error can be tenfold too, and isn't in the spread.", "200 °C": {"log10_of_the_rate_per_s": {"ωB97M-V": 8.3, "PBE0-D3(BJ)": 4.1, "r²SCAN-D4": 3.5, "ωB97M(2)": 4.2, "CCSD(T)": 5.1}, "spread_across_methods_in_powers_of_ten": 4.8, "in_ωB97M-V": {"set_by": "the products' parting", "ΔH_kJ_per_mol": 86, "log10_of_the_prefactor_of_exp(−ΔH/RT)_per_s": 17.7}}, "300 °C": {"log10_of_the_rate_per_s": {"ωB97M-V": 9.9, "PBE0-D3(BJ)": 6.5, "r²SCAN-D4": 6.0, "ωB97M(2)": 6.6, "CCSD(T)": 7.3}, "spread_across_methods_in_powers_of_ten": 3.9, "in_ωB97M-V": {"set_by": "the products' parting", "ΔH_kJ_per_mol": 85, "log10_of_the_prefactor_of_exp(−ΔH/RT)_per_s": 17.7}}, "400 °C": {"log10_of_the_rate_per_s": {"ωB97M-V": 11.1, "PBE0-D3(BJ)": 8.2, "r²SCAN-D4": 7.7, "ωB97M(2)": 8.2, "CCSD(T)": 8.8}, "spread_across_methods_in_powers_of_ten": 3.4, "in_ωB97M-V": {"set_by": "the products' parting", "ΔH_kJ_per_mol": 85, "log10_of_the_prefactor_of_exp(−ΔH/RT)_per_s": 17.7}}}, "species": [{"species": "WOI4", "name": "tetraiodooxotungsten", "formula": "I4OW", "spin": "singlet", "starts_relaxed": {"by the learned potential": 16, "by DFT, until clearly higher": 3}, "in_PBE0-D3(BJ)": {"bonds_to_the_centre": [{"ligand": "O", "count": 1, "distances_Å": {"W–O": 1.66}, "bond_order": 2.0, "relaxed_force_constant_N_per_m": 1001, "ligand's_intrinsic_charge_e": -0.39}, {"ligand": "I", "count": 4, "distances_Å": {"W–I": 2.667}, "bond_order": 0.93, "relaxed_force_constant_N_per_m": 128, "ligand's_intrinsic_charge_e": -0.19}], "angles_degrees": {"I–W–I": [87, 153, 154], "I–W–O": [103]}, "centre's_charge_e": {"intrinsic": 1.16, "Bader": 2.04}, "dipole_moment_D": 0.82, "highest_filled_level_eV": -7.07, "orbital_gap_eV": 2.05, "zero_point_energy_kJ_per_mol": 15.5, "entropy_at_298_K_J_per_mol_K": 455, "strongest_harmonic_infrared_bands_[cm⁻¹,km/mol]": [[191, 81], [236, 81], [1081, 70]], "atoms_Å": "W 0.000 0.000 0.000; O -1.118 -0.870 -0.866; I 2.317 -1.141 -0.665; I 0.656 1.977 -1.666; I -1.489 1.785 1.307; I 0.164 -1.338 2.302"}}, {"species": "WOI3", "name": "triiodooxotungsten", "formula": "I3OW", "spin": "doublet", "⟨S²⟩_in_ωB97M-V": 0.757, "starts_relaxed": {"by the learned potential": 16, "by DFT, until clearly higher": 5}, "in_PBE0-D3(BJ)": {"bonds_to_the_centre": [{"ligand": "O", "count": 1, "distances_Å": {"W–O": 1.669}, "bond_order": 1.98, "relaxed_force_constant_N_per_m": 968, "ligand's_intrinsic_charge_e": -0.46}, {"ligand": "I", "count": 3, "distances_Å": {"W–I": 2.599}, "bond_order": 1.04, "relaxed_force_constant_N_per_m": 198, "ligand's_intrinsic_charge_e": -0.19}], "angles_degrees": {"I–W–I": [100, 112, 113], "I–W–O": [107, 116]}, "centre's_charge_e": {"intrinsic": 1.06, "Bader": 1.86}, "centre's_intrinsic_spin_population": 0.85, "dipole_moment_D": 1.51, "highest_filled_level_eV": -6.23, "orbital_gap_eV": 2.4, "zero_point_energy_kJ_per_mol": 13.0, "entropy_at_298_K_J_per_mol_K": 430, "strongest_harmonic_infrared_bands_[cm⁻¹,km/mol]": [[125, 16], [178, 5], [215, 28], [257, 31], [1065, 126]], "atoms_Å": "W 0.000 0.000 0.000; O 0.949 -1.129 -0.779; I 1.294 2.253 -0.024; I 0.110 -0.537 2.541; I -2.436 0.221 -0.859"}}, {"species": "I", "name": "iodine atom", "formula": "I", "smiles": "[I]", "spin": "doublet", "⟨S²⟩_in_ωB97M-V": 0.753}], "notes_on_the_results": {"doubts": ["ωB97M-V's reaction energy is 29 kJ/mol below CCSD(T)'s 145 (both electronic), so the main value is unsure."]}, "run_times": ["search over shapes, conformers and spins, with the learned potential OrbMol-v2, 2 runs (5 to 6 atoms): 27 to 29 s each on 4 vCPUs (AMD EPYC).", "PBE0-D3(BJ) relaxations and vibrations, in the DFT code, 2 runs (5 to 6 atoms): 1,788 to 3,320 s each on 8 vCPUs (AMD EPYC).", "single points in four functionals, with PBE0's charges and bond orders, in the DFT code, 2 runs (5 to 6 atoms): 415 to 604 s each on 8 vCPUs (AMD EPYC).", "PBE0-D3(BJ) relaxations and vibrations, in the DFT code (1 atoms): 6 s on 4 vCPUs (AMD EPYC).", "single points in four functionals, with PBE0's charges and bond orders, in the DFT code (1 atoms): 7 s on 4 vCPUs (AMD EPYC).", "PBE0 single points without and with spin–orbit coupling, in the DFT code (6 atoms): 47 s on 8 vCPUs (AMD EPYC).", "CCSD(T) in a triple-zeta basis, and MP2 in a quadruple-zeta one, in the DFT code (6 atoms): 223 s on 32 vCPUs (AMD EPYC).", "PBE0 single points without and with spin–orbit coupling, in the DFT code, 2 runs (1 to 5 atoms): 4 to 174 s each on 4 vCPUs (AMD EPYC).", "CCSD(T) in a triple-zeta basis, and MP2 in a quadruple-zeta one, in the DFT code (5 atoms): 1,632 s on 16 vCPUs (AMD EPYC).", "CCSD(T) in a triple-zeta basis, and MP2 in a quadruple-zeta one, in the DFT code (1 atoms): 5 s on 4 vCPUs (AMD EPYC).", "PBE0-D3(BJ) single points of the two unrelaxed fragments, in the DFT code (5 atoms): 97 s on 4 vCPUs (AMD EPYC)."]}